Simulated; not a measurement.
{"formula": "BaNiRuAs2", "space_group": "I-4m2", "property": "Bader charges", "method": {"name": "r²SCAN, with Bader's analysis of the density", "program": "our DFT code", "known_error": "In our tests on over 100 crystals, our DFT code's and VASP's mean charges of an element differed by 0.01 e in the median, and by about 0.3 e at most, in perchlorates, where our DFT code's match a calculation with all the electrons."}, "notes": ["A Bader charge is not an oxidation state: in a salt it's usually smaller, and in an alloy it also counts how the atoms share the space.", "Our own script averages the atoms' charges, and gives any maximum of the density on a bond between two like atoms of a non-metal or metalloid to those atoms.", "Electrons between the atoms, as in an electride, count as an atom's unless the density has a maximum there."], "caution": "The crystal's structure or ground state is in some doubt; see the notes after the results.", "structure": {"cell": {"a": 3.992, "c": 12.989}, "sites": [["Ba", "2a", 0, 0, 0], ["Ni", "2c", 0, 0.5, 0.25], ["Ru", "2d", 0, 0.5, 0.75], ["As", "4e", 0, 0, 0.3516]], "relaxed_in": "r²SCAN", "starting_structure": "a calculated one, made by putting other elements into a structure from the Materials Project or the Crystallography Open Database and relaxing it with the learned potential PET-OMat"}, "values": {"mean_charges_e": {"Ba": 1.29, "Ni": 0.08, "Ru": -0.14, "As": -0.62}, "mean_basin_volumes_Å3": {"Ba": 26.2, "Ni": 13.2, "Ru": 18.3, "As": 22.9}}, "ground_state": {"method": "r²SCAN", "program": "our DFT code", "energy_above_hull_meV_per_atom": 38, "magnetic_order": "ferromagnetic", "kind_of_order_is_decided_in_this_method": false}, "notes_on_the_results": {"notes": ["The remaining notes are on the crystal's structure and ground state.", "The magnetic order is undecided, since the lowest states are too close to rank with confidence. DFT often gives a metal weak moments that the real one lacks, so this one's may not be real."]}, "run_times": {"this_property": ["Our DFT code, r²SCAN single point with Bader charges (5 atoms, 864 k-points, spin-polarised): 52 s on 4 vCPUs (AMD EPYC)."]}}